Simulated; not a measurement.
{"title": "A matched pair for the selective deposition of HfO₂: HfCl₄, with no inhibitor, on Cu(111) and on InGaZnO₄", "precursor": "HfCl₄ [hafnium tetrachloride]", "series": ["Selective deposition: each precursor, with no inhibitor, on two surfaces. The first is bare Cu(111), and the second is amorphous InGaZnO₄ with 6.9 OH per nm²", "Selective deposition: HfCl₄ [hafnium tetrachloride], with no inhibitor, on two surfaces. The first is bare Cu(111), and the second is each member in turn"], "method": "Plane-wave PAW DFT, on periodic slabs. Learned potentials quenched any glass and proposed the poses and paths, and r²SCAN+rVV10 refined the lowest, so it gives the structures, bond lengths and charges. The other functionals' energies are single points on those structures, with hybrids only where the slab has a gap. A lower pose or path may exist, and only a few sorts of first reaction were searched.", "known_errors": "Such calculations failed our test of whether they predict a measured selectivity. A kinetic rule, which we fixed beforehand, turned their energies into a call of growth on one surface, on the other, or with no selectivity. It was right for 22 of 50 published cases (44%), where always saying “no selectivity” is right for 25. Of the 25 selective cases it got 6 and had 3 backwards, and it called 9 of the other 25 selective. Where all the functionals agreed it was right for 19 of 38. On 24 further cases it got 11, as does that same guess. This tests the slabs, the energies and that rule together, and says nothing of any one energy's accuracy. The simpler comparisons of rates that are given here weren't tested themselves, and neither they nor the methods' agreement should be read as a forecast of whether or where a film grows. Each surface is one small, ideal patch, which is taken to stay as it is. A rate is that of the most reactive site that was found, however scarce, so a face with few such sites can seem as reactive as one with many. Steps, grain boundaries, dirt, later reactions, the precursor's decomposition in the gas and the growth of nuclei are left out, so a ratio of first steps' rates isn't a film's selectivity. This method's transition states missed our check against measurements: r²SCAN+rVV10 put 18 of 19, mostly of small molecules on silicon and metals, lower against the gas than experiments do, and was off by 0.38 eV on average (76% of their mean size, or 3.7 decades in a rate at 250 °C), and rev-vdW-DF2 by 0.30 eV (59%). A second check judged r²SCAN+rVV10's mean errors by pass marks that we fixed beforehand. Its measurements are mostly of small molecules, and its desorptions mostly of weakly bound ones, near 200 K. The 55 free-energy barriers to desorption from metals were 22% off, mostly too high, which passes, but is no better than guessing one value for all (rev-vdW-DF2 was 30% off, mostly too low, and misses). Without Au and Ag r²SCAN+rVV10's error is 32%, which would miss. The 31 on bare oxides and graphite were 18% off, which passes (rev-vdW-DF2 was 29% off, and misses). The 20 prefactors of desorption were 1.5 decades off, mostly too high, which only just passes, but is no better than guessing one value for all. The 16 free-energy barriers to a first reaction on metals were 26% off, mostly too low, which misses (rev-vdW-DF2 was 26% off, mostly too low, and misses). The 14 free-energy barriers to a layer's decomposition on metals were 51% off, mostly too high, which misses, and is no better than guessing one value for all (rev-vdW-DF2 was 50% off, and misses). The worst was four times too high, in a perfect layer that left its fragments no free site, and 3 more layers gave no value. The 10 chances that a precursor reacts at a collision were 4.2 decades off, too high in 8, which misses, and is no better than guessing one value for all (rev-vdW-DF2 was 4.0 decades off, too high in 8, and misses). About half of those references are our estimates from the dose that saturates a face, whereas the calculation is for its best site. The 12 chances that H₂ or CH₄ reacts at a collision with a metal were 1.6 decades off, too high in 12, which passes (rev-vdW-DF2 was 1.0 decades off, too high in 10, and passes). The 43 full layers' densities were 27% off, which misses. On metals the outcome was right for 42 of 43 molecules that react on heating, and 18 of 27 that leave whole, which misses. Another 5 of its slowest cases hadn't ended. No rate was checked for a precursor of Mo, Ru or Hf, on a native oxide, or for any precursor on a layer. The InGaZnO₄ slab isn't in its lowest form. The values here count from the slab as it was prepared, unless they say otherwise.", "definitions": "Energies are electronic ones, in eV, with no zero-point term. A binding energy, a top and a reaction energy count from the surface and the molecule apart, and are negative where they lie lower. A reaction's top is its highest saddle, or what stands in for one, and its products may lie higher still. Its barrier is that top above the whole molecule's bound state, as it's given. No barrier was searched between that state and the gas or a path's start, so the desorption barrier is taken as the binding's size. A reaction's values are those of the site where its path was followed, and its product may lie lower at another. A table of the fastest reaction's rates takes each method's own fastest at each temperature. A star marks what is bound to the surface, and ·H a molecule or ligand that has taken up a hydrogen.", "rates": {"about": "Rates are by transition-state theory, from each named method's energies on r²SCAN+rVV10's structures, with a value for each temperature. The spread is the range of the methods' logarithms. rev-vdW-DF2 and optB88-vdW are close kin, so their agreement shows little. Gases are ideal, with their translation, rigid rotation, symmetry number and spin. Calculated vibrations are r²SCAN+rVV10's harmonic ones, of the whole molecule and of the surface's light atoms that it engages. A small imaginary one counts as real, and any under 50 cm⁻¹ is raised to that. Estimated vibrations come from a rule of ours, which turns a gas's rigid motions into soft vibrations and is fitted to calculated ones, so their prefactors are only typical ones. On 919 calculated states, most of them outside that fit, it misses the free energy's thermal part by 12% on average (about 13-fold in a rate at 280 °C), and by far more with bulky ligands, so it's shifted to match a like calculated state where there is one. Every site is taken to cover 0.2 nm², to match the calculated one, to ignore its neighbours and to trap each molecule that strikes it while it's empty. Desorption follows from that by detailed balance. “At once” marks a constant over kT/h, about 10¹³ s⁻¹, where this theory fails and no spread is given. A reaction's rate is how fast an unreacted site is converted for good, if that were its only reaction. A product can fall back until its by-product leaves, or until a further step uses it up, which is assumed to take a second. Only the time that a site spends unreacted is counted, so a rate can exceed that step's. The rate includes the wait for a molecule, so it can't exceed the collisions, and methods that all reach that limit may still differ on the barrier. Tunnelling, other conformers and a weakly bound molecule's free gliding are left out, so the spread isn't the whole error. These are single steps on an ideal face, and not rates of growth.", "celsius": [150, 250, 350], "pressures_Pa": {"precursor": 10}}, "surfaces": {"Cu(111)": {"is": "bare Cu(111)", "work_function_eV": {"r²SCAN+rVV10": 4.93}}, "InGaZnO₄": {"is": "amorphous InGaZnO₄ with 6.9 OH per nm²", "note": "This is one patch of 1.2 nm² of one glass, whose sites differ from each other and from other patches'.", "slab's_band_edges_from_the_vacuum_eV": {"r²SCAN+rVV10": {"highest_filled": -5.87, "lowest_empty": -3.96}, "HSE06-D3(BJ)": {"highest_filled": -6.7, "lowest_empty": -3.64}}}}, "precursor_on_the_clean_surfaces": {"Cu(111)": {"cell": "0.88 nm², 64 atoms before the gas, 4×4 k-points and 510 eV", "whole_molecule": {"held_by": "4 bonds between its Hf and the face's Cu and 3 bonds between its Cl and the face's Cu", "shortest_distances_Å": {"its Hf to the face's Cu": 2.51, "its Cl to the face's Cu": 2.43}, "its_most_stretched_bond": "Hf–Cl, by 8%", "bader_charge_of_the_bound_molecule_e": -0.3, "binding_energy_eV": {"r²SCAN+rVV10": -1.24, "rev-vdW-DF2": -0.72, "optB88-vdW": -0.78, "spread": "0.52 eV (42%)"}, "vibrations": "calculated", "desorption": {"log10_prefactor_per_second_at_250_C": 16.5, "log10_rate_constant_per_second": {"r²SCAN+rVV10": [3.0, 5.6, 7.4], "rev-vdW-DF2": [9.2, 10.6, 11.6], "optB88-vdW": [8.5, 10.1, 11.1], "spread": [6.2, 5.0, 4.2]}}}, "fastest_reaction_by_r²SCAN+rVV10_at_250_C": {"equation": "HfCl₄ → HfCl₃* + Cl*", "doubts": ["Some of these results are doubtful; see the notes after them."], "sort": "scission of its Hf–Cl bond", "lengths_at_its_top_Å": {"Hf–Cl, parting": 2.95}, "bader_charge_of_the_gas's_atoms_at_its_end_e": -0.21, "barrier_eV": {"r²SCAN+rVV10": 0.13, "rev-vdW-DF2": 0.08, "optB88-vdW": 0.08, "spread": "0.05 eV (38%)"}, "top_eV": {"r²SCAN+rVV10": -1.11, "rev-vdW-DF2": -0.64, "optB88-vdW": -0.7, "spread": "0.47 eV (42%)"}, "reaction_energy_eV": {"r²SCAN+rVV10": -1.19, "rev-vdW-DF2": -0.71, "optB88-vdW": -0.77, "spread": "0.48 eV (40%)"}, "vibrations": "calculated", "log10_prefactor_per_second_at_250_C": 12.8, "notes_on_the_results": {"doubts": ["By r²SCAN+rVV10 at 250 °C its product mostly falls back, so its rate rests on the assumed further step, and would be higher if that is quicker, as when its parts move apart on the metal or one of them desorbs."]}}, "log10_rate_of_the_fastest_reaction_per_site_per_second": {"r²SCAN+rVV10": [0.0, -1.4, -3.1], "rev-vdW-DF2": [-4.6, -6.1, -7.0], "optB88-vdW": [-3.9, -5.5, -6.5], "spread": [4.6, 4.7, 3.9]}}, "InGaZnO₄": {"cell": "1.16 nm², 105 atoms before the gas, 1×1 k-points and 540 eV", "doubts": ["Some of these results are doubtful; see the notes after them."], "whole_molecule": {"held_by": "2 bonds between its Hf and the face's O, 1 bond between its Cl and the face's Ga, 1 bond between its Cl and the face's Zn and 3 hydrogen bonds between its Cl and the face's H", "shortest_distances_Å": {"its Hf to the face's O": 1.91, "its Cl to the face's Ga": 2.29, "its Cl to the face's Zn": 2.53}, "its_most_stretched_bond": "Hf–Cl, by 23%", "bader_charge_of_the_bound_molecule_e": -0.15, "binding_energy_eV": {"r²SCAN+rVV10": -3.34, "rev-vdW-DF2": -2.81, "optB88-vdW": -3.08, "HSE06-D3(BJ)": -3.43, "ωB97M-V": -3.44, "spread": "0.63 eV (19%)"}, "vibrations": "calculated", "desorption": {"log10_prefactor_per_second_at_250_C": 18.7, "log10_rate_constant_per_second": {"r²SCAN+rVV10": [-19.9, -12.5, -7.5], "rev-vdW-DF2": [-13.7, -7.5, -3.3], "optB88-vdW": [-16.9, -10.1, -5.5], "HSE06-D3(BJ)": [-21.0, -13.4, -8.3], "ωB97M-V": [-21.1, -13.5, -8.3], "spread": [7.4, 6.0, 5.0]}}}, "fastest_reaction_by_r²SCAN+rVV10_at_250_C": {"equation": "O–H* + HfCl₄ → O–HfCl₃* + HCl", "doubts": ["Its top is the highest structure on the lowest way through all that DFT's search calculated, and may be no true saddle.", "Some of these results are doubtful; see the notes after them."], "sort": "exchange of its Cl with the face's O–H", "lengths_at_its_top_Å": {"O–H, parting": 1.26, "H–Cl, forming": 1.5, "Hf–O, forming": 1.89}, "barrier_eV": {"r²SCAN+rVV10": 1.33, "rev-vdW-DF2": 1.26, "optB88-vdW": 1.3, "HSE06-D3(BJ)": 1.35, "ωB97M-V": 1.48, "spread": "0.22 eV (17%)"}, "top_eV": {"r²SCAN+rVV10": -2.01, "rev-vdW-DF2": -1.55, "optB88-vdW": -1.79, "HSE06-D3(BJ)": -2.08, "ωB97M-V": -1.96, "spread": "0.53 eV (26%)"}, "reaction_energy_with_the_by_product_in_the_gas_eV": {"r²SCAN+rVV10": -1.7, "rev-vdW-DF2": -1.29, "optB88-vdW": -1.5, "HSE06-D3(BJ)": -1.79, "ωB97M-V": -1.83, "spread": "0.54 eV (32%)"}, "desorption_barrier_of_the_by_product_eV": {"r²SCAN+rVV10": 0.35, "rev-vdW-DF2": 0.32, "optB88-vdW": 0.37, "HSE06-D3(BJ)": 0.35, "ωB97M-V": 0.25, "spread": "0.12 eV (34%)"}, "vibrations": "calculated", "log10_prefactor_per_second_at_250_C": 12.9, "notes_on_the_results": {"doubts": ["An approximate top stands in for its transition state, so its rate is rough."]}}, "log10_rate_of_the_fastest_reaction_per_site_per_second": {"r²SCAN+rVV10": [-1.5, 1.5, 3.3], "rev-vdW-DF2": [-0.5, 2.1, 3.7], "optB88-vdW": [-1.1, 1.8, 3.5], "HSE06-D3(BJ)": [-1.7, 1.2, 3.1], "ωB97M-V": [-2.9, 0.1, 2.2], "spread": [2.4, 2.0, 1.5]}, "other_reactions": [{"equation": "HfCl₄ → HfCl₃* + Cl*", "doubts": ["Some of these results are doubtful; see the notes after them."], "r²SCAN+rVV10": {"top_eV": -1.85, "reaction_energy_eV": -3.26}, "notes_on_the_results": {"doubts": ["Its top has no imaginary vibration among the atoms that were moved, so it's very flat, or needs more of the face to move.", "A path with a saddle 0.15 eV lower was passed over, for its poorer product or its other stages.", "Its reaction energy is that of a lower form of the product, to which no way was calculated."]}}], "notes_on_the_results": {"doubts": ["The face has rearranged under the bound molecule, in that 3 of its Zn–O and 1 of its O–H bonds parted. The binding includes that, and no barrier to it was searched for.", "The bound molecule has a bond far longer than in the gas (Hf–Cl, by 23%), so it's only loosely called whole."]}}}, "comparison": {"about": "These are calculated steps on ideal slabs, and no forecast of whether or where a film grows, even where the methods agree. A rule that we built on such steps called 22 of 50 published cases of selective deposition rightly (44%), where always saying “no selectivity” gets 25. What follows comes from the same states as the rates above. The precursor's uptake is how often an empty site gains it for at least a second. Where the bound molecule stays that long, every collision is assumed to count, less any that a calculated saddle before that state turns back. Otherwise it's the collisions times the chance of its likeliest reaction that leaves its central atom there. It has a range where a product can fall back or carry that atom off, or where the whole molecule, if it ignored its neighbours, would fill most sites but leaves within a second, as the further step that uses that state up takes a second or no time. Where r²SCAN+rVV10 has a by-product leave within that second, its calculated exit is the further step, and gives no range.", "log10_of_the_precursor's_uptake_on_Cu(111)_over_that_on_InGaZnO₄": {"r²SCAN+rVV10": ["-3.0 to 0.0", "-5.5 to 0.0", "-7.2 to 0.0"], "rev-vdW-DF2": ["-8.8 to 0.0", "-10.2 to 0.0", "-11.1 to -0.1"], "optB88-vdW": ["-8.1 to 0.0", "-9.6 to 0.0", "-10.6 to 0.0"], "spread": [5.8, 4.7, 3.9]}, "at_250_C": "By r²SCAN+rVV10, on Cu(111) the precursor is taken up by reacting (HfCl₄ → HfCl₃* + Cl*), at about 10^-1 s⁻¹, or at about 10^4 s⁻¹ if that product, which can fall back, is used up at once. On InGaZnO₄ the precursor binds by 3.3 eV and stays, and is assumed to be taken up at every collision, which is an upper limit, as any barrier on its way in is left out. On InGaZnO₄ its bound state already has a bond far longer than in the gas, and so is partly reacted. On InGaZnO₄ the face has to rearrange to reach its bound state. Its calculated uptake is left undecided between the two by all 3 methods."}, "run_times": {"about": "Measured hours of all the calculations that this pair draws on, most of which other records share. A card is a GPU.", "programs": ["dft", "dft", "PET-MAD-S 1.6.0", "simple-dftd3 1.7"], "r²SCAN+rVV10": {"core_hours": 157.82}, "rev-vdW-DF2": {"core_hours": 14.59}, "optB88-vdW": {"core_hours": 12.48}, "HSE06-D3(BJ)": {"core_hours": 21.8}, "ωB97M-V": {"core_hours": 64.89}, "searches, and other runs": {"core_hours": 57.68, "card_hours": 0.05}}}